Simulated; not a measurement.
{"formula": "Tm2Si2O7", "space_group": "P-1", "property": "elastic stiffness", "method": {"name": "r²SCAN, from the stresses under strains of about 1% with the atoms relaxed, at 0 K", "program": "our DFT code", "known_error": "In our tests of r²SCAN on semiconductors and insulators without moments, the bulk modulus was typically 6% from the measured one (167 crystals), and the shear modulus 4%, mostly too high (57)."}, "notes": ["The constants are the independent ones, in Voigt's notation, with x along a and y in the plane of a and b.", "The first three moduli are a polycrystal's, as Hill's means of Reuss's and Voigt's bounds, and they give the sound speeds and the Debye temperature. The hydrostatic bulk modulus is a single crystal's, in the limit of zero pressure. The minimum conductivity is Cahill's estimate of what vibrations alone would carry in the same solid fully disordered, at high temperature, and isn't the crystal's.", "An elastically stable crystal can still have unstable vibrations.", "With 4f held in the core, any softening from those electrons' order or their response to a strain is left out. In our tests on 19 such crystals of trivalent lanthanides, eight of them elements, the bulk modulus was typically 4% from the measured one.", "The remaining notes are on the crystal's structure and ground state.", "A real form can lie above another if it is made at high pressure or temperature. DFT can also misrank two forms, as r²SCAN puts rutile above anatase, and hcp Co above bcc.", "Tm is calculated as trivalent, with its 4f electrons held in the core, so their moment and levels are left out. Its PAW file is pslibrary's, regenerated with an added f projector that was set by agreement with VASP.", "Tm's empty 4f level may really lie below the conduction band, and narrow the gap.", "The gap in r²SCAN is usually too narrow, unless a real 4f level lies inside it."], "caution": "The crystal's structure or ground state is in some doubt; see the notes after the results.", "structure": {"cell": {"a": 6.525, "b": 6.55, "c": 11.901, "alpha": 94.32, "beta": 91.5, "gamma": 92.24}, "sites": [["Tm", "2i", 0.0481, 0.327, 0.114], ["Tm", "2i", 0.1168, 0.0901, 0.3558], ["Tm", "2i", 0.3225, 0.827, 0.1113], ["Tm", "2i", 0.3705, 0.2113, 0.6344], ["Si", "2i", 0.1417, 0.6247, 0.377], ["Si", "2i", 0.1576, 0.1484, 0.8856], ["Si", "2i", 0.3785, 0.7217, 0.5941], ["Si", "2i", 0.4878, 0.6637, 0.8255], ["O", "2i", -0.0015, 0.6651, 0.0818], ["O", "2i", 0.0017, 0.9839, 0.8145], ["O", "2i", 0.0408, 0.2272, 0.5812], ["O", "2i", 0.0722, 0.4123, 0.3075], ["O", "2i", 0.2259, 0.9012, 0.6239], ["O", "2i", 0.2297, 0.0827, 0.0074], ["O", "2i", 0.2834, 0.5715, 0.4873], ["O", "2i", 0.2882, 0.7837, 0.3105], ["O", "2i", 0.2984, 0.705, 0.9068], ["O", "2i", 0.3539, 0.2095, 0.8154], ["O", "2i", 0.3509, 0.4884, 0.1238], ["O", "2i", 0.3848, 0.1362, 0.2139], ["O", "2i", 0.402, 0.5604, 0.6938], ["O", "2i", 0.4116, 0.1725, 0.4485]], "relaxed_in": "r²SCAN", "starting_structure": "a measured one from the Crystallography Open Database"}, "values": {"bulk_modulus_GPa": 138, "shear_modulus_GPa": 58.8, "young_modulus_GPa": 155, "poisson_ratio": 0.31, "elastically_stable": true, "elastic_constants_GPa": {"C11": 270, "C12": 85.0, "C13": 114, "C22": 289, "C23": 65.4, "C33": 210, "C44": 36.4, "C55": 62.1, "C66": 61.6, "C14": -1.3, "C15": 21.0, "C16": 11.6, "C24": -6.4, "C25": 9.4, "C26": 4.3, "C34": -12.5, "C35": 16.3, "C36": 2.8, "C45": 13.4, "C46": 9.2, "C56": -6.5}, "density_g_per_cm3": 6.63, "hydrostatic_bulk_modulus_GPa": 132, "bulk_modulus_bounds_GPa": [132, 144], "shear_modulus_bounds_GPa": [52.1, 65.6], "universal_anisotropy_index": 1.4, "bulk_over_shear_modulus": 2.35, "young_moduli_along_x_y_z_GPa": [194, 256, 152], "linear_compressibilities_along_x_y_z_per_TPa": [1.78, 2.32, 3.48], "longitudinal_sound_speed_km_per_s": 5.71, "transverse_sound_speed_km_per_s": 2.98, "mean_sound_speed_km_per_s": 3.33, "debye_temperature_K": 439, "minimum_lattice_thermal_conductivity_W_per_m_K": 1.3}, "measured": ["Measured on Tm2Si2O7 (type C (monoclinic), C2/m): density 5.82 g/cm³ (powder, 293 K, pycnometer).", "Measured on Tm2Si2O7 (type C (monoclinic), C2/m): density 5.91 g/cm³ (powder, X-ray density)."], "ground_state": {"method": "r²SCAN", "program": "our DFT code", "energy_above_hull_meV_per_atom": 22, "magnetic_order_without_4f_moments": "none"}, "notes_on_the_results": {"notes": ["The remaining notes are on the crystal's structure and ground state.", "The crystal lies 22 meV per atom above another structure of this formula, a measured one (COD 2239660) in space group C2/m."]}, "run_times": {"this_property": ["Our DFT code, r²SCAN relaxation in a fixed cell for the elastic constants, 13 runs (44 atoms, 40 k-points): from 71 s to 2.6 min (both of those: 7 steps) on 16 vCPUs (Intel Xeon), summing to 23 min."]}}